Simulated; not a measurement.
{"formula": "NaBH4", "space_group": "P4_2/nmc", "property": "point defect", "of": {"defect": "interstitial B"}, "method": {"name": "r²SCAN supercell at one k-point, searched from several starting structures in PBEsol, corrected for its size, and set against HSE06's band edges", "program": "VASP 6.6.1, with our DFT code for the band edges and the permittivity, and pydefect 0.10.1 for the correction"}, "notes": ["Charges from +3 to −3 were calculated, in a supercell of 96 atoms whose images lie 10.4 Å apart. There, at one mean-value k-point, away from Γ, VASP relaxed 13 defect structures with PBEsol, and then, with r²SCAN, the best at each charge that the defect held. A relaxation stops, often at its first step in the second functional, once it is predicted to gain under 4 meV more in the first or 8 meV in the second, and that gain is counted. One that runs out of steps may have up to 50 meV left. The size correction (after Kumagai and Oba) uses a static permittivity of 4.9 to 7.6 by axis.", "Each charge's spin was chosen at a k-point that splits degenerate levels, and in PBEsol unless another came close there, so a higher one may be the true one. Only its likeliest places were calculated, so a lower one may have been missed. Only the nearest neighbours are listed, so longer bonds may be left out.", "The remaining notes are on the crystal's structure and ground state.", "The gap in r²SCAN is typically 20 to 30% too narrow, by our tests."], "caution": "Some of these results are doubtful; see the notes after them.", "structure": {"origin_choice": 2, "cell": {"a": 4.294, "c": 5.802}, "sites": [["Na", "2a", 0.75, 0.25, 0.75], ["B", "2b", 0.75, 0.25, 0.25], ["H", "8g", 0.25, 0.5175, 0.6295]], "relaxed_in": "r²SCAN", "starting_structure": "a calculated one from the Materials Project"}, "values": {"stable_charges": null, "transition_levels": null, "formation_energy_with_fermi_level_at_valence_band_top_eV": null, "formation_energy_with_fermi_level_in_mid_gap_eV": null}, "ground_state": {"method": "r²SCAN", "program": "our DFT code", "energy_above_hull_meV_per_atom": 0, "magnetic_order": "none"}, "notes_on_the_results": {"notes": ["The band edges are HSE06's, by our DFT code, 7.6 eV apart. Aligned by the mean electrostatic potential, HSE06's valence-band top lies 0.55 eV below r²SCAN's, and its conduction-band bottom 0.25 eV above r²SCAN's, whose gap is 6.82 eV with the supercell's settings. Unless it is said below, a deep level stays put while those edges move, so its depth changes by that edge's shift.", "The defect's levels aren't settled, since at a charge of −3 the whole cell rearranged. Started from the same rearrangement, the perfect supercell gains nothing that matters in PBEsol, so the rearrangement is the defect's own, and reaches too far for this cell.", "The study goes on without counting those runs of the defect, so none of the numbers below is settled. That leaves no calculated state at a charge of −3, though one there may be stable. It may lie far lower, so any formation energy below may be far too high, and any charge beyond those that were calculated is a guess. As the Fermi level rises through the gap, the defect's charge goes from +3 to +1, then 0, then −1. (+3/+1) lies 1.59 eV above the valence-band top and 6.02 eV below the conduction-band bottom. It takes more than one electron at once (negative U), and there the charge +2 lies 0.53 eV higher. (+1/0) lies 4.68 eV above the valence-band top and 2.94 eV below the conduction-band bottom. (0/−1) lies 5.65 eV above the valence-band top and 1.97 eV below the conduction-band bottom.", "At a charge of +3, it has 6 H at 1.46 to 1.55 Å, and one Na atom has moved 1.7 Å away from it. At a charge of +1, it has 3 H at 1.19 to 1.33 Å, and one H atom has moved 2.1 Å off its site. At a charge of 0, with one unpaired electron and 70% of the atoms' spin on two B, it has 2 H at 1.20 to 1.23 Å, and 2 H atoms have moved 2.0 to 2.5 Å off their sites. At a charge of −1, it has 2 H at 1.22 to 1.34 Å, and one H atom has moved 1.4 Å off its site.", "Formation energy, not settled: 2.71 eV with the Fermi level in mid-gap (−4.29 eV at the valence-band top and 1.61 eV at the conduction-band bottom), with a chemical potential, counted from the element at 0 K, of −0.29 eV for B, in equilibrium with solid NaH from the Materials Project and solid Na₂B₁₂H₁₂ from the Materials Project. By these energies the crystal can't form from H₂ at 1000 K and 1 bar (−0.71 eV for H), so the growth that needs the least of that gas is taken, whether or not it is the best. Where the energy is below zero, the defect would form until it had moved the Fermi level.", "At a charge of 0 the defect can capture a hole from the valence-band top, which frees 4.68 eV. Its luminescence isn't settled, since its levels aren't, so these numbers are only for information. The atoms then move, by 5.0 amu^½ Å in mass-weighted distance, and give 2.51 eV to phonons, so the emission peaks at 2.17 eV. Of that relaxation, 0.55 eV is the correction for the cell's size, mostly for the ions' polarisation beyond it. The motion and its forces are only those within the cell. By the forces that set off that motion, the phonons' mean energy is 101 meV, and so the Huang–Rhys factor is 25. That makes the band 1.19 eV wide at half its height in the cold, and 1.21 eV at 300 K. The two states' parabolas cross 0.47 eV up, which is the classical barrier to capture without light. Any error in HSE06's gap passes into these energies.", "At a charge of −3 at least one starting structure didn't settle, or rearranged the whole cell, and is left out.", "These further numbers aren't settled. A state at a charge of −3 isn't counted, since the whole cell rearranged. If it is counted, then by r²SCAN's own states, at +3, +2, +1, 0, −1, −2 and −3, (−1/−3) lies 0.29 eV below the conduction-band bottom."], "on_the_method": {"known_error": "This sort of defect wasn't checked systematically, but donors' levels deeper than 0.1 eV were 0.4 eV from measured ones on average, and anion vacancies' 0.6 eV; formation energies were 0.5 eV off for Schottky and Frenkel pairs, nearly all in halides, and a like calculation of neutral oxygen vacancies was 0.8 eV off."}}, "run_times": {"this_property": ["Our DFT code, r²SCAN single point, 2 runs (12 atoms): 5 s (96 k-points) and 5 s (360 k-points) on 4 vCPUs (Intel Xeon).", "Our DFT code, HSE06 single point with band energies (12 atoms, 54 k-points, bands at 4 k-points): 10 s on 16 vCPUs (AMD EPYC).", "Our DFT code, r²SCAN single point with band energies (12 atoms, 245 k-points, bands at 4 k-points): 4 s on 4 vCPUs (AMD EPYC).", "Our DFT code, r²SCAN DFPT Γ-point phonons, permittivity and Born charges with their ground state (12 atoms, 96 k-points, further k-points of its own for the field's response): 17 s on 4 vCPUs (Intel Xeon Platinum 8488C).", "pydefect, finite-size charge corrections, 21 runs: 2 to 4 s each on 4 vCPUs, summing to 54 s.", "Its runs, timed or not, include those on the perfect crystal, and any on an element, but not those behind its hull of competing phases."]}}